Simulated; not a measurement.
{"material": "amorphous Ge₁₃Se₈₇", "family": "selector and phase-change alloys", "design": {"base": "Se", "second": "Ge", "second_percent": 13, "third": null, "third_percent": 0, "fourth": null, "fourth_percent": 0}, "nominal_atomic_percent": {"Ge": 13.0, "Se": 87.0}, "method": "One cell of this glass, which learned potentials quenched from the melt and DFT then relaxed. One cell's values scatter about the glass's. The melts were cooled under a load, which was chosen to bring six trial glasses near their measured densities. So fast a quench leaves more disorder than a real glass has, and the composition may really crystallise or unmix. VASP then calculated the cells in r²SCAN+rVV10 at one k-point, without spin. A cell counts as relaxed if no force is over 0.15 eV/Å. A learned potential proposes how the ions follow a strain or a field, and directions in which it slides are pinned. That can leave one cell's modulus a fifth too high. The moduli are Voigt's averages, an upper bound. Neighbours are counted within 0.4 Å of the sum of their covalent radii but not across four-membered rings, and their means are over the atoms. The mean bond length averages each kind of bond's median. The formation energy is from the elements' crystals and molecules, whose runs had their own cutoff and k-meshes, with no correction. The electrons' responses are plain r²SCAN's. The spectrum is of independent electrons on a finer mesh, with the empty bands raised by HSE06's shift. Tauc's line is fitted where α is 100,000 to 400,000 per cm. The index is at 1550 nm, from that spectrum alone. The index leaves out the defects' absorption, below the Tauc gap or under 0.25 eV in r²SCAN. A nearly gapless cell's index can be a fifth from the others'.", "check_against_measurements": {"summary": "Against measurements on chalcogenide films and glasses, this method's mean error, and its root-mean-square error in a change, were: density 3% low and 4% (32 cases, and 1 with no value); Young's modulus 14% low and 20% (32 cases); index 7% high and 11% (18 cases); dielectric constant κ 4% high and 24% (8 cases, and 2 with no value); Tauc gap 22% low and 29% (27 cases). Over amorphous materials of all sorts, they were 1% high and 2% for 50 bond lengths, and 1% high and 13% for 53 coordination numbers. Between like materials the Tauc gap did no better than predicting no change. There were too few cases to judge dielectric constant κ. No formation energy or thermal conductivity was compared.", "properties": {"density": {"bar": "met", "least_change_taken_as_resolved": "10%"}, "Young's modulus": {"bar": "missed, with an error in a change of 20%, against a bar of 13% and 44% for predicting no change", "least_change_taken_as_resolved": "22%"}, "refractive index": {"bar": "missed, with an error in a change of 11%, against a bar of 3.5% and 22% for predicting no change", "least_change_taken_as_resolved": "13%"}, "mean bond length": {"bar": "missed, with an error in a change of 2.7% among films, against a bar of 2% and 22% for predicting no change", "least_change_taken_as_resolved": "4%"}, "mean coordination number": {"bar": "missed, with an error in a change of 13% (15% among films), against a bar of 10% and 69% for predicting no change", "least_change_taken_as_resolved": "17%"}}, "failed": {"Tauc gap, between like materials": "an error in a change of 29%, against a bar of 9% and 24% for predicting no change"}}, "atoms_in_the_cell": {"Ge": 13, "Se": 87}, "density_g_per_cm3": 4.112, "youngs_modulus_gpa": 10.094, "mean_coordination": 2.26, "mean_bond_length_angstrom": 2.372, "formation_energy_ev_per_atom": -0.026, "static_dielectric_constant": 7.433, "refractive_index": 2.479, "tauc_gap_ev": 1.677, "bulk_modulus_gpa": 9.817, "shear_modulus_gpa": 3.799, "electronic_dielectric_constant": 6.095, "hse06_gap_between_levels_at_gamma_ev": 1.888, "failures": [], "structure_from_the_learned_potential": {"cubic_cell_side_angstrom": 14.595, "positions_angstrom": {"Ge": [[2.677, 5.466, 5.977], [4.487, 8.428, 0.946], [4.07, 5.253, 8.959], [14.481, 0.102, 11.324], [10.958, 3.224, 2.494], [2.082, 2.509, 3.241], [6.444, 4.075, 11.211], [8.931, 1.257, 4.531], [1.905, 13.244, 9.001], [1.103, 14.034, 4.263], [6.909, 1.249, 13.085], [7.71, 12.807, 6.044], [4.088, 12.71, 6.437]], "Se": [[2.577, 11.367, 7.722], [8.728, 2.59, 6.505], [5.891, 13.697, 1.114], [1.292, 9.858, 12.184], [3.33, 13.219, 4.257], [0.228, 3.021, 14.037], [14.231, 7.182, 10.089], [14.042, 12.668, 5.259], [10.18, 14.448, 7.923], [4.139, 10.762, 10.78], [13.168, 11.957, 13.565], [10.706, 10.052, 11.435], [7.402, 5.481, 9.578], [8.681, 2.585, 2.593], [6.067, 4.655, 7.809], [10.51, 4.605, 11.441], [4.099, 4.513, 11.181], [12.666, 7.355, 6.751], [8.085, 8.724, 1.654], [7.839, 14.022, 8.115], [11.298, 14.227, 2.466], [7.653, 10.263, 9.577], [9.79, 7.815, 4.653], [14.279, 14.039, 13.592], [2.267, 0.514, 7.569], [9.524, 4.603, 5.532], [1.537, 4.728, 2.585], [1.98, 1.183, 11.188], [4.589, 0.11, 7.631], [7.197, 14.271, 4.255], [11.435, 4.485, 0.546], [3.676, 7.587, 8.856], [2.253, 4.193, 7.908], [9.565, 12.235, 14.116], [9.536, 7.792, 8.476], [4.728, 10.48, 2.148], [13.94, 4.412, 12.405], [3.562, 7.652, 6.489], [0.106, 10.336, 14.206], [14.222, 13.05, 9.609], [11.14, 8.256, 12.853], [9.119, 1.221, 13.974], [12.619, 1.528, 10.94], [5.875, 2.989, 14.343], [10.581, 4.49, 9.091], [10.899, 6.702, 0.947], [11.488, 9.039, 7.911], [11.473, 9.071, 3.584], [5.252, 6.432, 1.985], [7.689, 8.831, 7.589], [4.592, 4.65, 4.81], [2.179, 7.922, 1.358], [0.457, 1.664, 4.743], [7.208, 4.678, 13.371], [14.209, 9.487, 10.621], [12.428, 1.534, 1.667], [0.875, 13.819, 1.887], [4.196, 2.394, 4.376], [11.614, 4.174, 4.632], [2.025, 6.249, 13.381], [5.969, 11.794, 9.638], [8.725, 10.83, 12.468], [3.049, 13.65, 11.057], [2.475, 8.829, 3.623], [13.049, 1.886, 8.643], [6.678, 11.509, 1.229], [9.735, 11.565, 5.751], [5.064, 10.728, 12.931], [7.591, 6.463, 1.599], [9.553, 6.636, 12.137], [12.677, 7.5, 2.348], [14.306, 6.416, 13.62], [2.405, 4.031, 14.334], [14.068, 11.181, 3.432], [11.068, 0.195, 4.709], [0.662, 5.365, 4.733], [0.146, 7.524, 7.826], [12.851, 4.22, 8.526], [6.829, 1.772, 10.77], [5.404, 14.03, 13.423], [0.277, 9.108, 4.261], [10.114, 14.12, 12.769], [5.916, 11.273, 5.916], [5.317, 8.407, 13.328], [10.848, 12.208, 7.741], [7.976, 9.113, 3.968], [2.327, 1.017, 1.383]]}}, "structure_relaxed_by_dft": {"cubic_cell_side_angstrom": 14.668, "positions_angstrom": {"Ge": [[2.623, 5.553, 6.073], [4.367, 8.557, 0.908], [4.265, 5.305, 8.966], [14.579, 0.246, 11.352], [10.938, 3.17, 2.509], [1.981, 2.577, 3.289], [6.625, 3.821, 11.126], [9.038, 1.166, 4.673], [1.99, 13.421, 9.083], [1.138, 14.135, 4.402], [6.829, 1.21, 13.338], [7.768, 12.801, 6.208], [4.152, 12.787, 6.5]], "Se": [[2.65, 11.495, 7.861], [8.886, 2.572, 6.609], [5.882, 13.713, 1.341], [1.195, 9.977, 12.195], [3.363, 13.275, 4.331], [0.311, 2.985, 14.148], [13.917, 7.456, 10.076], [14.238, 12.822, 5.607], [10.266, 14.417, 8.027], [4.139, 11.01, 10.872], [13.092, 12.241, 13.405], [10.782, 10.218, 11.427], [7.741, 4.869, 9.338], [8.696, 2.451, 2.708], [6.103, 4.528, 7.657], [10.846, 4.834, 11.105], [4.35, 4.539, 11.193], [12.65, 8.185, 6.59], [8.108, 8.638, 1.665], [7.924, 14.065, 8.255], [11.455, 14.255, 2.603], [7.573, 10.094, 9.652], [9.899, 7.891, 4.743], [14.348, 14.22, 13.613], [2.388, 0.591, 7.615], [9.534, 4.568, 5.5], [1.383, 4.828, 2.731], [1.998, 1.355, 11.199], [4.697, 0.146, 7.615], [7.317, 14.228, 4.384], [11.432, 4.281, 0.478], [3.845, 7.639, 8.897], [2.33, 4.29, 8.028], [9.555, 12.119, 14.248], [9.323, 7.585, 8.407], [4.782, 10.459, 2.296], [13.973, 4.341, 12.575], [3.559, 7.745, 6.549], [14.454, 10.486, 14.063], [14.37, 13.206, 9.676], [11.532, 8.382, 12.664], [9.035, 1.002, 14.237], [12.669, 1.581, 10.871], [6.11, 3.237, 14.395], [11.196, 4.908, 8.73], [11.06, 6.583, 0.591], [11.283, 9.002, 8.235], [11.44, 8.974, 3.307], [5.128, 6.443, 1.692], [7.544, 8.78, 7.579], [4.483, 4.828, 4.774], [2.055, 8.105, 1.401], [0.463, 1.701, 4.877], [7.638, 4.536, 13.143], [14.427, 9.797, 10.401], [12.506, 1.528, 1.752], [0.734, 13.914, 2.051], [4.151, 2.55, 4.31], [11.639, 4.19, 4.577], [2.008, 6.164, 13.381], [6.08, 11.823, 9.74], [8.773, 10.724, 12.571], [3.101, 13.9, 11.143], [2.413, 8.958, 3.646], [13.153, 1.868, 8.575], [6.672, 11.508, 1.262], [9.768, 11.534, 5.919], [5.042, 11.03, 13.056], [7.485, 6.442, 1.333], [9.911, 6.81, 11.9], [12.659, 7.37, 2.193], [14.381, 6.36, 13.784], [2.466, 4.071, 14.405], [13.941, 11.286, 3.872], [11.199, 0.153, 4.844], [0.553, 5.377, 4.891], [14.566, 7.243, 7.912], [13.415, 4.216, 8.474], [6.696, 1.441, 10.981], [5.141, 14.279, 13.846], [0.287, 9.256, 4.532], [10.041, 14.049, 12.941], [5.947, 11.279, 6.052], [5.257, 8.699, 13.401], [10.857, 12.157, 7.93], [7.973, 9.017, 3.973], [2.292, 0.952, 1.536]]}}, "run_times": ["melt and quench on a learned NEP in LAMMPS, and an anneal on PET-MAD-S 1.6, 6 runs (100 atoms): 1,017 to 1,176 s each on 4 vCPUs (AMD EPYC).", "r²SCAN+rVV10 relaxation in VASP, 6 runs (100 atoms): 419 to 1,394 s each on 16 vCPUs (AMD EPYC, Intel Xeon).", "r²SCAN response to a field in VASP, 4 runs (100 atoms): 1,556 to 2,713 s each on 16 vCPUs (AMD EPYC, Intel Xeon).", "r²SCAN+rVV10 force constants in VASP, 4 runs (100 atoms): 527 to 713 s each on 16 vCPUs (AMD EPYC).", "r²SCAN+rVV10 elastic constants in VASP, 6 runs (100 atoms): 712 to 1,462 s each on 16 vCPUs (AMD EPYC, Intel Xeon).", "HSE06 levels in VASP, 4 runs (100 atoms): 146 to 240 s each on 16 vCPUs (AMD EPYC, Intel Xeon).", "r²SCAN optical spectrum in VASP, 4 runs (100 atoms): 519 to 1,021 s each on 16 vCPUs (AMD EPYC)."]}